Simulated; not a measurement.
{"formula": "Sr4P3", "space_group": "I-43d", "property": "orbital make-up of the electronic states", "method": {"name": "r²SCAN+rVV10, with Löwdin's projections of the states", "program": "our DFT code", "known_error": "In our tests on 61 crystals, our DFT code and VASP agreed within 0.05 eV on a centre and 1 point on a share nine times in ten, but another choice of orbitals often changes a share by 10 to 60% of itself, and typically moves a centre by 0.1 eV, or by 0.3 for an early metal's d and 0.7 for a metal's p."}, "notes": ["Our DFT code projects the states on free atoms' orbitals, made orthogonal by Löwdin's method, and our own script averages over energy, so counts and shares are approximate.", "A shell's centre is the mean energy of the middle 80% of its filled states, over all its element's atoms, and its marks are the means around their 10% and 90% points. Its count includes its share of the bonds, so a formally empty shell has one too.", "Energies are from the Fermi level, and states are counted down to −17 eV. A shell may have gaps between its marks, so its centre is a mean and needn't be a level. Weight in a distant band can pull a mark far out, and the centre too.", "Densities of states are of both spins, and are converged to about 5%, except beside narrow peaks and in dips. Those at the Fermi level are averaged over about 0.1 eV, so beside a steep edge they take in its tail.", "The rest of the states lies in shells that aren't named, such as most elements' outer s, or in no orbital, as between the atoms. Most metals' empty p shells aren't projected on, so their neighbours' counts and shares take in part of that weight.", "The empty d shell of Sr is projected on for the shares, and not for the counts.", "The d shell of Sr is wide enough to take in part of the neighbours' states, so its weight at the Fermi level can be too high."], "values": {"filled_shells": {"P 3p": {"electrons_per_atom": 4.8, "centre_eV": -0.87, "lower_mark_eV": -1.9, "upper_mark_eV": -0.2}}, "states_at_the_fermi_level_per_eV_per_atom": 0.93, "mean_states_per_eV_per_atom_in_ranges_from_the_fermi_level": {"−1.5 to 0 eV": 1.24, "−0.3 to 0 eV": 1.37, "0 to 0.3 eV": 0.43, "0 to 1.5 eV": 0.096}, "shares_at_the_fermi_level_percent": {"P 3p": 78, "Sr 4d": 19, "the rest": 3}, "states_at_the_fermi_level_per_eV_per_atom_of_its_element": {"Sr 4d": 0.31, "P 3p": 1.68}}, "structure": {"cell": {"a": 9.216}, "sites": [["Sr", "16c", 0.0696, 0.0696, 0.0696], ["P", "12a", 0.375, 0, 0.25]], "relaxed_in": "r²SCAN+rVV10", "starting_structure": "a calculated one from the Alexandria database"}, "ground_state": {"method": "r²SCAN+rVV10", "program": "our DFT code", "energy_above_hull_meV_per_atom": 55, "magnetic_order": "none"}, "notes_on_the_results": {"notes": ["Within 1.5 eV of the Fermi level the density of states, per eV and atom and averaged over about 0.1 eV, is highest (1.90) at −0.90 eV. It stays above half of that from −1.08 to −0.03 eV. Within 1.5 eV of the Fermi level it is lowest (0.000) at the upper end of that range."]}, "run_times": {"this_property": ["Our DFT code, r²SCAN+rVV10 single point with density of states, 2 runs (14 atoms, 6×6×6 k-mesh, 10×10×10 k-mesh for the density of states): 25 to 28 s each on 16 vCPUs (AMD EPYC).", "Of these, the runs added for the analysis of the shells (methods run: r²SCAN+rVV10) used 7.5 vCPU-minutes.", "Of these, the runs added for the analysis of the Fermi level (methods run: r²SCAN+rVV10) used 6.7 vCPU-minutes.", "A calculation may also rest on runs that weren't added for it."]}}